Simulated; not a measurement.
{"formula": "Y2Bi2O7", "space_group": "Cm", "property": "large polarons", "method": {"name": "r²SCAN, by Fröhlich's model and Feynman's solution of it, from the band masses, the Born charges and the vibrations at Γ", "program": "dft", "known_error": "In our tests on six simple semiconductors and halides, the electrons' coupling lay within 20% of the value that follows from measurements in five (listed by Devreese, arXiv:cond-mat/0004497) and was half of it in CuCl (whose measured phonon we took from memory), and holes, edges of d or f bands and compounds of Pb, Bi or Po weren't tested."}, "notes": ["Spin–orbit coupling is left out. Where an edge is made of the levels of Bi, other than s levels, it can change that carrier's mass severalfold, and the other values change with the mass.", "Masses are in electron masses, at the polar phonons' energy from each band edge, and α is the Fröhlich coupling. The model leaves out short-range forces, which can trap a carrier whatever its α.", "Here k is in the reciprocal vectors of the cell that is given.", "The remaining notes are on the crystal's structure and ground state.", "The gap in r²SCAN is typically 20 to 30% too narrow, by our tests."], "caution": "Some of these results are doubtful; see the notes after them.", "structure": {"cell": {"a": 7.387, "b": 8.129, "c": 5.318, "beta": 96.14}, "sites": [["Y", "4b", 0, 0.2359, 0], ["Bi", "2a", 0.2248, 0, 0.5027], ["Bi", "2a", 0.7373, 0, 0.5279], ["O", "2a", 0.0187, 0, 0.7469], ["O", "2a", 0.4362, 0, 0.7855], ["O", "2a", 0.9793, 0, 0.25], ["O", "4b", 0.2319, 0.2996, 0.7819], ["O", "4b", 0.2924, 0.1912, 0.278]], "relaxed_in": "r²SCAN", "starting_structure": "a calculated one from the Alexandria database"}, "values": {"electron_frohlich_coupling": 4.95, "electron_polaron_binding_meV": 219, "electron_polaron_mass_m_e": null, "hole_frohlich_coupling": 5.26, "hole_polaron_binding_meV": 231, "hole_polaron_mass_m_e": null, "mean_longitudinal_polar_phonon_meV": 40}, "ground_state": {"method": "r²SCAN", "program": "dft", "energy_above_hull_meV_per_atom": 79, "magnetic_order": "none"}, "notes_on_the_results": {"notes": ["ε∞ is 5.08 and ε₀ is too large to be sure of, and 1/ε∞ − 1/ε₀, as a mean over directions, is 0.165. The longitudinal polar modes that screen most lie between 10 and 79 meV. One mean stands for them only roughly.", "Electrons, at a point near k = (0.11, 0, −0.13): the conductivity mass is 2.2, and α uses ⟨√m⟩² = 2.3. Summed over the polar modes, α is 4.95, and with a mean phonon of 41 meV the length √(ħ/2mω) is 6.3 Å. The polaron is bound by 219 meV, and its mass is 11. With the band's anisotropy, the coupling is taken to add to the polaron's mass as α = 5.54 would in a round band. By direction and band, the masses run from about 1.5 to 4.9 or more, so one mass stands for them only roughly. The polaron's mass counts as no value, since at so strong a coupling it rises steeply with any error in α, and the carrier may trap itself.", "Holes, at the zone-boundary point k = (0.5, 0.5, 0): the conductivity mass is 2.4, and α uses ⟨√m⟩² = 2.6. Summed over the polar modes, α is 5.26, and with a mean phonon of 41 meV the length √(ħ/2mω) is 6.1 Å. The polaron is bound by 231 meV, and its mass is 15. With the band's anisotropy, the coupling is taken to add to the polaron's mass as α = 5.86 would in a round band. By direction and band, the masses run from about 1.4 to 5.1 or more, so one mass stands for them only roughly. The polaron's mass counts as no value, since at so strong a coupling it rises steeply with any error in α, and the carrier may trap itself. Another valley at a point near k = (0.03, 1, 0.41), 0.09 eV further from the gap, is left out.", "In this method a strain lowers the structure's energy, so it is mechanically unstable, and these values are for it undistorted."]}, "run_times": {"this_property": ["r²SCAN DFPT Γ-point phonons, permittivity and Born charges with their ground state (11 atoms, 96 k-points, further k-points of its own for the field's response): 37 s on 16 vCPUs (AMD EPYC).", "r²SCAN DFPT Γ-point phonons with their ground state (11 atoms, 392 k-points): 87 s on 16 vCPUs (AMD EPYC).", "r²SCAN single point with band energies, 2 runs (11 atoms, 54 k-points): 12 s (bands at 189 k-points) and 16 s (bands at 197 k-points) on 16 vCPUs (AMD EPYC).", "r²SCAN single point with band energies, 4 runs (11 atoms, 54 k-points): from 8 s (bands at 1 k-point) to 11 s (bands at 22 k-points) on 4 vCPUs (AMD EPYC), summing to 39 s.", "Together these used 43 vCPU-minutes."]}}